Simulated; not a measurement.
{"formula": "MnFeRuAl", "space_group": "F-43m", "property": "magnetic moments under pressure", "method": {"name": "r²SCAN, from cells of slightly less and more volume with the shape and atoms relaxed, at 0 K", "program": "dft", "known_error": "In our tests of r²SCAN on three strongly magnetic metals, the net moment's fall with pressure was within 12% of the measured one in two of them, but three times too small in YFe₂, and in 29 crystals whose d ln m/d ln V was 1 or more, another meta-GGA found no magnetic order in half, and typically differed by a factor of two in the rest."}, "notes": ["The remaining notes are on the crystal's structure and ground state.", "r²SCAN puts the magnetic metals Cr, Fe and Co too low in energy beside many of their compounds, so one that has been made can seem unstable, most of all where that element is among its competing phases.", "r²SCAN can give a metal moments that are too large, or that the real one lacks, and can choose the wrong order."], "caution": "The crystal's structure or ground state is in some doubt; see the notes after the results.", "structure": {"cell": {"a": 5.904}, "sites": [["Mn", "4a", 0, 0, 0], ["Fe", "4c", 0.25, 0.25, 0.25], ["Ru", "4d", 0.75, 0.75, 0.75], ["Al", "4b", 0.5, 0.5, 0.5]], "relaxed_in": "r²SCAN", "starting_structure": "a calculated one from the Open Quantum Materials Database"}, "values": {"log_moment_slope_with_log_volume": 1.45, "hydrostatic_bulk_modulus_GPa": 152}, "ground_state": {"method": "r²SCAN", "program": "dft", "energy_above_hull_meV_per_atom": 136, "magnetic_order": "antiferromagnetic"}, "notes_on_the_results": {"notes": ["With 2% less and more volume (steps of 0.02 in ln V), and the shape and atoms relaxed, in the same magnetic order, the pressure changes by +3.18 and −2.91 GPa, which is a bulk modulus of 152 GPa.", "The integral of the spin density's size, which is 1.52 μB per atom, changes by −2.96% when squeezed and by +2.83% when stretched, so d ln m/d ln V is 1.45.", "The remaining notes are on the crystal's structure and ground state.", "In its magnetic order, a distortion strains the crystal by up to 1.6% and shifts atoms by up to 0.03 Å, which is averaged out in the structure that is given."]}, "run_times": {"this_property": ["r²SCAN relaxation in a fixed cell, 5 runs (8 atoms, 864 k-points, spin-polarised): from 8 s (1 step) to 35 s (4 steps) on 16 vCPUs, summing to 98 s."]}}